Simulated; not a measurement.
{"formula": "Ba2YInSe5", "space_group": "Cmc2_1", "property": "the gap and the moments in a hybrid functional", "method": {"name": "a hybrid functional, starting from the crystal as relaxed in r²SCAN+rVV10", "program": "dft", "settings": {"hybrid": "r2SCANh"}, "run_in": "r²SCANh", "as_run": ["The DFT code calculated the crystal as relaxed in r²SCAN+rVV10, with no atom moved, in r²SCANh, which has 10% exact exchange at every range, with the rest of exchange and correlation from r²SCAN."], "in_general": "Bands and any moments are made self-consistent in the hybrid from the ground state's magnetic order, with atoms held and without spin–orbit coupling. The less a crystal screens, the more exact exchange it needs. In our tests against 125 nonmagnetic solids' measured gaps, HSE06 was mostly nearer where PBE0 gave under 5 eV, which averaged 0.5 too wide. PBE0 was nearer above. Beyond 6.5 eV both fell short. The DFT code gives the levels and the moments, and our own scripts find the band edges among them."}, "notes": ["The DFT code calculated the crystal as relaxed in r²SCAN+rVV10, with no atom moved, in r²SCANh, which has 10% exact exchange at every range, with the rest of exchange and correlation from r²SCAN."], "structure": {"cell": {"a": 4.27, "b": 18.811, "c": 13.322}, "sites": [["Ba", "4a", 0, 0.1172, 0], ["Ba", "4a", 0, 0.1325, 0.3679], ["Y", "4a", 0, 0.2107, 0.6639], ["In", "4a", 0, 0.4482, 0.2449], ["Se", "4a", 0, 0.05, 0.6314], ["Se", "4a", 0, 0.291, 0.0238], ["Se", "4a", 0, 0.3129, 0.3127], ["Se", "4a", 0, 0.3568, 0.6813], ["Se", "4a", 0, 0.4948, 0.9163]], "relaxed_in": "r²SCAN+rVV10", "starting_structure": "a measured one from the Crystallography Open Database"}, "values": {"band_gap_by_r²SCANh_in_eV": 2.13}, "notes_on_the_results": {"notes": ["Band gap (r²SCANh): 2.13 eV, direct, at Γ. r²SCAN+rVV10's own gap is 1.58 eV, and direct."]}, "run_times": {"this_calculation": ["r²SCANh single point with band energies (18 atoms, 20 k-points, bands at 2 k-points): 91 s on 32 vCPUs (AMD EPYC)."]}}